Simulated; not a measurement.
{"formula": "MgNiF6", "space_group": "R-3", "property": "band gap", "method": {"name": "HSE06, without phonons or spin–orbit coupling, but for the values that name the coupling", "program": "dft", "known_error": "In our tests on eight compounds of Cr, Fe, Co or Ni without moments, HSE06's gap was always wider than the measured one, by 0.5 to 2.3 eV, about as much as it lay above plain r²SCAN's."}, "notes": ["If this gap lies between the filled and the empty d levels of Ni, HSE06 may overstate it, since in pyrite it sets such levels over 1 eV farther apart than GW does (Zhang and Jiang, 2021, Front. Chem. 9, 747972).", "Coordinates of k are in the reciprocal axes of the conventional cell."], "values": {"band_gap_eV": 4.17, "gap_type": "direct", "valence_top_at": "zone-boundary point k = (0, 0.5, 1)", "conduction_bottom_at": "zone-boundary point k = (0, 0.5, 1)", "least_direct_gap_eV": 4.17, "band_gap_with_spin_orbit_eV": 4.17}, "structure": {"cell": {"a": 4.831, "c": 13.021}, "sites": [["Mg", "3a", 0, 0, 0], ["Ni", "3b", 0, 0, 0.5], ["F", "18f", 0.0193, 0.3086, 0.5789]], "relaxed_in": "r²SCAN+U (U = 2.4 eV on Ni)", "starting_structure": "a calculated one from the Materials Project"}, "ground_state": {"method": "r²SCAN+U", "program": "dft", "energy_above_hull_meV_per_atom": 0, "band_gap_eV": 2.48, "magnetic_order": "none"}, "notes_on_the_results": {"notes": ["Spin–orbit coupling doesn't change the gap in r²SCAN on this structure, and so is taken not to change HSE06's."]}, "run_times": {"this_property": ["HSE06 single point with band energies (8 atoms, 100 k-points, bands at 2 k-points): 11 s on 16 vCPUs (AMD EPYC).", "r²SCAN single point, 2 runs (8 atoms): 6 s (100 k-points) and 8 s (448 k-points) on 4 vCPUs (AMD EPYC).", "r²SCAN single point with band energies, 3 runs (8 atoms, 100 k-points): from 5 s (bands at 45 k-points) to 10 s (bands at 145 k-points) on 4 vCPUs (AMD EPYC), summing to 22 s.", "r²SCAN+SOC single point with band energies (8 atoms, 100 k-points, with a search for the band edges over many further k-points): 10 s on 16 vCPUs (AMD EPYC).", "Together these used 8.0 vCPU-minutes.", "Of these, the runs added for a hybrid functional (methods run: HSE06) used 2.9 vCPU-minutes.", "Of these, the runs added for a study of the band edges with spin–orbit coupling (methods run: r²SCAN, r²SCAN+SOC) used 5.1 vCPU-minutes.", "A calculation may also rest on runs that weren't added for it."]}}